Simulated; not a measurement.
{"formula": "Rh5IrGa6", "space_group": "Immm", "property": "orbital make-up of the electronic states", "method": {"name": "r²SCAN, with Löwdin's projections of the states", "program": "our DFT code", "known_error": "In our tests on 61 crystals, our DFT code and VASP agreed within 0.05 eV on a centre and 1 point on a share nine times in ten, but another choice of orbitals often changes a share by 10 to 60% of itself, and typically moves a centre by 0.1 eV, or by 0.3 for an early metal's d and 0.7 for a metal's p."}, "notes": ["Our DFT code projects the states on free atoms' orbitals, made orthogonal by Löwdin's method, and our own script averages over energy, so counts and shares are approximate.", "A shell's centre is the mean energy of the middle 80% of its filled states, over all its element's atoms, and its marks are the means around their 10% and 90% points. Its count includes its share of the bonds, so a formally empty shell has one too.", "Energies are from the Fermi level, and states are counted down to −12 eV, or −17 for Ga 4s and Ga 4p. A shell may have gaps between its marks, so its centre is a mean and needn't be a level. Weight in a distant band can pull a mark far out, and the centre too.", "Densities of states are of both spins, and are converged to about 5%, except beside narrow peaks and in dips. Those at the Fermi level are averaged over about 0.1 eV, so beside a steep edge they take in its tail.", "The rest of the states lies in shells that aren't named, such as most elements' outer s, or in no orbital, as between the atoms. Most metals' empty p shells aren't projected on, so their neighbours' counts and shares take in part of that weight.", "These states are calculated without spin–orbit coupling, which would split Ir 5d."], "values": {"filled_shells": {"Rh 4d": {"electrons_per_atom": 8.4, "centre_eV": -3.3, "lower_mark_eV": -5.9, "upper_mark_eV": -1.7}, "Ir 5d": {"electrons_per_atom": 8.1, "centre_eV": -3.59, "lower_mark_eV": -6.4, "upper_mark_eV": -1.7}, "Ga 4s": {"electrons_per_atom": 1.0, "centre_eV": -8.4, "lower_mark_eV": -10.7, "upper_mark_eV": -4.8}, "Ga 4p": {"electrons_per_atom": 2.0, "centre_eV": -5.1, "lower_mark_eV": -9.2, "upper_mark_eV": -2.0}}, "states_at_the_fermi_level_per_eV_per_atom": 0.36, "mean_states_per_eV_per_atom_in_ranges_from_the_fermi_level": {"−1.5 to 0 eV": 0.23, "−0.3 to 0 eV": 0.24, "0 to 0.3 eV": 0.56, "0 to 1.5 eV": 0.46}, "shares_at_the_fermi_level_percent": {"Rh 4d": 59, "Ga 4p": 21, "Ga 4s": 8, "Ir 5d": 6, "the rest": 5}, "states_at_the_fermi_level_per_eV_per_atom_of_its_element": {"Rh 4d": 0.51, "Ir 5d": 0.27, "Ga 4s": 0.056, "Ga 4p": 0.15}}, "structure": {"cell": {"a": 4.257, "b": 6, "c": 12.771}, "sites": [["Rh", "2a", 0, 0, 0], ["Rh", "4i", 0, 0, 0.334], ["Rh", "4j", 0.5, 0, 0.1675], ["Ir", "2d", 0.5, 0, 0.5], ["Ga", "4h", 0, 0.252, 0.5], ["Ga", "8l", 0, 0.249, 0.1672]], "relaxed_in": "r²SCAN", "starting_structure": "a calculated one from the Alexandria database"}, "ground_state": {"method": "r²SCAN", "program": "our DFT code", "energy_above_hull_meV_per_atom": 0, "magnetic_order": "none"}, "notes_on_the_results": {"notes": ["Within 1.5 eV of the Fermi level the density of states, per eV and atom and averaged over about 0.1 eV, is highest (0.68) at +0.30 eV. It stays above half of that from −0.03 to +1.38 eV. Within 1.5 eV of the Fermi level it is lowest (0.18) at −0.35 eV."]}, "run_times": {"this_property": ["Our DFT code, r²SCAN single point with density of states (12 atoms, 9×9×9 k-mesh, 16×16×16 k-mesh for the density of states): 70 s on 16 vCPUs (AMD EPYC)."]}}